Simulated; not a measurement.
{"formula": "Fe3Co", "space_group": "Fm-3m", "property": "core-level shift in X-ray photoemission", "of": {"line": "Fe 2p", "reference": "LaFePO, in space group 129"}, "method": {"name": "r²SCAN without spin–orbit coupling, with a core electron lifted to the Fermi level on one atom in a supercell of 32 atoms, and the valence electrons relaxed (ΔSCF). Our own script subtracts the reference crystal's result", "program": "VASP 6.6.1", "known_error": "Our only tests on magnets were ten lines of Fe, Co, Ni, NiO, Co₃Sn₂S₂, CuBi₂O₄ and VN (to which r²SCAN gives moments), of which divalent Cu's lay 1.5 eV below the measured one, and the others from 0.7 below to 0.4 above, while in ionic oxides without moments most lines were about 1 eV too high."}, "notes": ["The sites of Fe are numbered as the structure lists them, and a value without a site is the mean over its atoms.", "A positive shift is a higher binding energy than the reference's. The initial-state part is from the level's depth in the ground state, and the screening part is positive where the hole is screened less well than in the reference. Satellites, vibrations and surfaces are left out.", "The level's depth is from the crystal's own cell, and the screening part from two runs of the supercell with the same settings, with the hole and without. There the hole's atom is a species of its own, and the others may have softer PAW files.", "The reference was calculated at its structure as relaxed in r²SCAN.", "The remaining notes are on the crystal's structure and ground state.", "r²SCAN puts the magnetic metals Cr, Fe and Co too low in energy beside many of their compounds, so one that has been made can seem unstable, most of all where that element is among its competing phases.", "r²SCAN can give a metal moments that are too large, or that the real one lacks, and can choose the wrong order."], "caution": "The crystal's structure or ground state is in some doubt; see the notes after the results.", "values": {"binding_energy_from_the_fermi_level_eV": 707.13, "binding_energy_shift_eV": 0.33, "initial_state_part_eV": 0.02, "screening_part_eV": 0.31, "binding_energy_from_the_fermi_level_by_site_eV": {"Fe1": 706.81, "Fe2": 707.3}, "binding_energy_shift_by_site_eV": {"Fe1": 0.01, "Fe2": 0.5}, "initial_state_part_by_site_eV": {"Fe1": -0.29, "Fe2": 0.18}, "screening_part_by_site_eV": {"Fe1": 0.29, "Fe2": 0.32}, "counted_from": "the Fermi level", "reference_counted_from": "the Fermi level"}, "structure": {"cell": {"a": 5.676}, "sites": [["Fe", "4a", 0, 0, 0], ["Fe", "8c", 0.25, 0.25, 0.25], ["Co", "4b", 0.5, 0.5, 0.5]], "relaxed_in": "r²SCAN", "starting_structure": "an ordered model of a disordered alloy, made by putting other elements into a structure from the Materials Project or the Crystallography Open Database and relaxing it with the learned potential PET-OMat"}, "ground_state": {"method": "r²SCAN", "program": "our DFT code", "energy_above_hull_meV_per_atom": 17, "magnetic_order": "ferromagnetic"}, "notes_on_the_results": {"notes": ["The spins were started in the crystal's ferromagnetic order. The reference, LaFePO, is calculated with no moments allowed, so any shift includes what the moments themselves do. The calculated moment on Fe, if it is real, would split the line into a multiplet. That is left out, since the level is averaged over both spins, so a spectrum's tallest peak may lie elsewhere. The hole changes its atom's valence moment from 2.6 to 1.8 μB at Fe1 and from 2.9 to 2.0 μB at Fe2. A real line then has satellites, and this is the energy of its best screened part.", "The remaining notes are on the crystal's structure and ground state.", "Another structure of this formula, one from the Materials Project in space group P4/mmm, lies 11 meV per atom below the crystal."]}, "run_times": {"this_property": ["VASP, r²SCAN ground state with its core levels, 2 runs: 2.8 min (4 atoms, 17×17×17 k-mesh, spin-polarised) and 13 min (8 atoms, 648 k-points) on 16 vCPUs (AMD EPYC).", "VASP, r²SCAN ΔSCF core-level binding energy from a ground state and a core-hole run, 3 runs: from 12 min (32 atoms, 4×4×4 k-mesh, spin-polarised) to 51 min (64 atoms, 3×3×3 k-mesh) on 16 vCPUs, summing to 78 min.", "Together these used 25 vCPU-hours.", "Its runs, timed or not, include those on its reference."]}}